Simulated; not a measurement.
{"material": "amorphous SiO₂/largely crystalline HfO₂ with an oxide layer of 75% Pm and 25% Sn", "family": "dipole layers between amorphous silica and largely crystalline hafnia", "design": {"dopant": "Sn", "codopant": "Pm", "share": 75}, "added_cations_1e14_per_cm2": {"Pm": 5.44, "Sn": 1.81}, "method": "Learned potentials made this structure. NEP89 quenched the two films, and PET-MAD relaxed them, and then, with every mass set to 25 u, melted the middle of the stack at 5000 K, held it at 3200 K for 4.5 ps, cooled it to 1400 K in 9 ps and then to 100 K, and relaxed it. r²SCAN in our DFT code at 500 eV (PAW, Γ point, dipole correction) then relaxed it for up to 12 steps, towards 0.12 eV/Å. Atoms tagged 0 stayed where the potentials put them, and those tagged 2 moved as one body. The undoped stacks' and crystalline oxides' values were calculated beforehand in our DFT code, with the same PAW files. A threshold shift is the vacuum step of a blank, which is the same stack with a layer of HfO₂, less this stack's. The learned potential is poor for open 4f shells, so it melted La in place of Pm, and only the DFT relaxation tells the two apart. There Pm is trivalent, with its 4f electrons held in the core, so their levels are left out of the gap.", "check_against_measurements": "This method missed its check: for six elements, differences between mean shifts were 0.32 V off, where 0.25 was allowed and predicting no change gives 0.44. That supports a large change's direction, and not its size. The other quantities are unchecked. No measured shift was compared for Pm. No measured shift was compared for Sn.", "limits": "There is no silicon channel, gate metal or fixed charge, and the layer was put at the interface by hand. The potentials have no explicit long-range electrostatics. PET-MAD's energies favour large dipoles more than r²SCAN's do, so it probably exaggerates differences between layers. The slab's free faces can set its gap. The melt's height is fixed by an assumed volume for each oxide, which the added thickness mostly repeats.", "note": "This is one small glass. Its step scatters from glass to glass by 0.6 to 1.2 V, depending on the layer, so only the mean of many is a prediction. A state's shares are as our DFT code divides it among the atoms, and another division would give other shares.", "caution": "Some of these results are doubtful; see the notes after them.", "zero_of_the_shifts": "The blank only adds HfO₂ to HfO₂, which should shift nothing, yet its vacuum step lies 0.26 ± 0.05 V from that of the stack with no layer, for an unknown cause. So the zero of these shifts is unsure by about that much, and those from the blank were mostly more negative than the measured ones.", "threshold_shift_of_all_cells_V": {"mean": -0.425, "standard_error": 0.08, "cells": 123, "mean_from_the_stack_with_no_layer": -0.168}, "r2SCAN": {"vacuum_step_hafnia_less_silica_eV": -1.504, "slab_gap_eV": 3.325, "highest_filled_state_shares": {"O": 0.95, "Si": 0.0, "Hf": 0.04, "Sn": 0.0, "Pm": 0.0}, "lowest_empty_state_shares": {"O": 0.58, "Si": 0.02, "Hf": 0.05, "Sn": 0.29, "Pm": 0.05}, "threshold_shift_V": -0.419, "largest_force_left_eV_per_angstrom": 0.11, "dopants": {"Pm": {"effective_coordination_number": 5.6, "oxygen_bond_angstrom": 2.371, "share_of_its_oxygens_on_Si": 0.48, "share_of_its_oxygens_on_Hf": 0.59}, "Sn": {"effective_coordination_number": 4.24, "oxygen_bond_angstrom": 2.013, "share_of_its_oxygens_on_Si": 0.2, "share_of_its_oxygens_on_Hf": 0.8}}, "Si_O_Si_bridges": 42, "oxygens_on_one_Si": 12, "O_O_bonds": 0}, "structure_from_the_learned_potentials": {"cell_angstrom": [10.5, 10.5, 29.0], "elements": "O O O O O Si O Si O O O O Si O Si O Si O Si O O O O Si O Si Si Si O Si O O O Si O Si Si O Si Si O O Si O O Si O Si O O O O O O O Si Si O O O O Si O O O O O O Si O O Si O O O O Hf O Hf Hf Hf Hf O O O O O O O Hf O O O O O O Hf O Hf Hf O O O O O O Hf O O O O Hf O Hf O O O Hf O Hf O O O O Hf O O O O O Hf Hf Hf O O Hf Hf O O Hf O Hf Hf Hf Sn O O Pm Pm Pm O O O Pm O O Pm Sn O O Pm O O O O", "tags": "111010001010100110011111111010010001111111010010001100111010000001000010112111222221212221211121221211112122112121212222221122122212111112112112111111111111111111111", "positions_angstrom": [[4.202, 1.809, 10.15], [2.647, 7.709, 9.758], [6.71, 4.768, 11.062], [7.817, 4.798, 7.843], [1.674, 5.297, 10.095], [1.522, 1.25, 6.093], [5.402, 3.393, 7.586], [4.64, 0.647, 6.224], [10.194, 1.431, 11.892], [2.52, 8.545, 5.272], [4.266, 4.573, 9.62], [1.077, 5.396, 6.573], [4.448, 0.383, 9.317], [9.558, 6.74, 7.804], [8.636, 4.002, 6.687], [7.741, 0.719, 11.332], [1.908, 6.738, 10.801], [3.071, 0.876, 5.978], [10.462, 2.067, 8.446], [5.149, 6.511, 11.111], [1.561, 8.955, 12.667], [7.57, 6.778, 9.577], [4.532, 1.37, 12.824], [0.389, 4.358, 10.346], [9.527, 1.046, 9.31], [0.154, 8.538, 12.018], [4.959, 9.449, 15.662], [1.106, 8.886, 5.99], [0.339, 4.006, 11.958], [4.436, 5.568, 5.591], [0.708, 10.421, 5.53], [0.671, 2.988, 9.574], [4.964, 9.688, 5.59], [10.241, 6.297, 6.385], [1.336, 2.779, 5.487], [8.16, 7.758, 13.466], [5.06, 4.856, 10.966], [7.611, 9.147, 13.994], [3.85, 2.209, 11.674], [9.241, 0.587, 10.871], [2.584, 6.461, 12.276], [9.507, 5.027, 9.867], [2.011, 4.146, 6.119], [9.79, 9.571, 11.149], [1.316, 8.785, 7.616], [4.153, 4.334, 8.071], [2.249, 2.329, 11.926], [5.995, 3.208, 6.062], [0.04, 7.7, 5.607], [4.352, 5.691, 7.212], [9.765, 7.881, 13.26], [0.792, 10.093, 17.744], [7.597, 3.036, 5.956], [9.241, 5.176, 5.718], [2.949, 10.239, 9.126], [0.71, 2.468, 12.485], [6.801, 6.432, 10.946], [9.753, 3.099, 7.428], [6.046, 8.452, 16.334], [5.626, 4.54, 5.197], [3.855, 8.33, 7.511], [4.02, 8.399, 5.882], [4.667, 7.1, 5.146], [5.421, 1.825, 5.458], [1.115, 1.322, 7.638], [5.324, 9.923, 10.226], [2.792, 3.655, 7.472], [5.012, 0.698, 7.808], [2.661, 8.774, 8.534], [3.067, 4.83, 5.077], [4.334, 3.829, 11.999], [8.626, 5.834, 8.773], [9.733, 8.753, 19.703], [5.886, 0.527, 20.354], [2.265, 2.152, 23.921], [9.138, 7.468, 16.853], [2.476, 5.407, 17.029], [6.086, 3.271, 19.957], [7.515, 8.549, 23.494], [2.263, 5.963, 22.399], [0.514, 8.55, 23.497], [0.515, 3.299, 23.496], [7.515, 7.076, 22.106], [5.351, 8.56, 19.744], [0.514, 9.801, 21.912], [3.821, 9.947, 16.751], [0.515, 1.828, 22.107], [5.766, 7.404, 23.92], [0.515, 4.551, 21.914], [9.835, 7.094, 18.752], [9.262, 9.843, 23.868], [1.098, 5.967, 14.9], [2.859, 8.719, 19.262], [3.912, 4.758, 18.381], [9.264, 2.152, 23.92], [8.49, 3.305, 18.938], [4.015, 8.549, 23.498], [7.514, 1.827, 22.106], [2.594, 7.777, 13.982], [5.764, 5.963, 22.398], [9.435, 4.319, 16.042], [0.966, 4.396, 17.993], [9.089, 0.802, 20.343], [9.494, 5.499, 20.064], [2.264, 7.403, 23.923], [3.584, 6.067, 15.039], [5.763, 0.714, 22.396], [9.264, 7.402, 23.922], [5.632, 5.889, 20.297], [7.068, 5.088, 17.672], [4.012, 4.549, 21.915], [0.384, 0.055, 19.655], [7.514, 9.8, 21.911], [7.374, 1.632, 19.451], [4.012, 9.799, 21.913], [2.234, 3.261, 20.387], [2.262, 9.844, 23.871], [2.264, 0.714, 22.397], [0.515, 7.077, 22.107], [9.264, 0.714, 22.395], [5.764, 2.153, 23.921], [5.764, 4.595, 23.873], [6.655, 1.846, 17.586], [2.382, 6.104, 20.314], [7.514, 3.299, 23.497], [4.014, 1.827, 22.108], [0.352, 1.952, 18.885], [4.014, 7.076, 22.11], [7.512, 4.55, 21.913], [2.261, 4.594, 23.874], [7.386, 5.006, 19.638], [9.265, 5.964, 22.398], [7.313, 8.88, 19.958], [1.126, 6.964, 17.696], [8.001, 6.494, 14.499], [2.167, 8.724, 17.291], [4.032, 10.291, 19.745], [9.264, 4.592, 23.87], [2.233, 0.482, 20.359], [3.967, 6.89, 19.518], [5.765, 9.845, 23.87], [0.475, 3.738, 19.785], [7.768, 3.348, 16.742], [4.014, 3.299, 23.498], [4.093, 3.387, 19.902], [8.918, 1.672, 16.184], [6.156, 3.706, 15.634], [6.039, 10.189, 12.344], [2.536, 4.412, 13.741], [0.552, 2.362, 16.518], [3.73, 7.054, 17.466], [7.598, 10.154, 18.532], [0.4, 7.288, 11.019], [4.641, 2.057, 16.444], [2.71, 3.617, 15.999], [5.788, 0.294, 15.278], [5.783, 6.161, 16.062], [9.754, 6.177, 15.494], [7.768, 7.102, 19.204], [1.63, 8.604, 15.413], [7.976, 10.042, 16.238], [0.871, 2.6, 14.072], [4.319, 8.775, 14.3], [4.028, 1.635, 18.738], [7.379, 7.407, 12.088]]}, "structure_after_r2SCAN": {"cell_angstrom": [10.5, 10.5, 29.0], "elements": "O O O O O Si O Si O O O O Si O Si O Si O Si O O O O Si O Si Si Si O Si O O O Si O Si Si O Si Si O O Si O O Si O Si O O O O O O O Si Si O O O O Si O O O O O O Si O O Si O O O O Hf O Hf Hf Hf Hf O O O O O O O Hf O O O O O O Hf O Hf Hf O O O O O O Hf O O O O Hf O Hf O O O Hf O Hf O O O O Hf O O O O O Hf Hf Hf O O Hf Hf O O Hf O Hf Hf Hf Sn O O Pm Pm Pm O O O Pm O O Pm Sn O O Pm O O O O", "tags": "111010001010100110011111111010010001111111010010001100111010000001000010112111222221212221211121221211112122112121212222221122122212111112112112111111111111111111111", "positions_angstrom": [[4.158, 1.894, 10.119], [2.643, 7.717, 9.735], [6.686, 4.928, 11.126], [7.817, 4.798, 7.843], [1.626, 5.339, 10.023], [1.522, 1.25, 6.093], [5.402, 3.393, 7.586], [4.64, 0.647, 6.224], [10.286, 1.451, 11.898], [2.52, 8.545, 5.272], [4.288, 4.615, 9.612], [1.077, 5.396, 6.573], [4.436, 0.437, 9.329], [9.558, 6.74, 7.804], [8.636, 4.002, 6.687], [7.766, 1.015, 11.344], [1.828, 6.78, 10.728], [3.071, 0.876, 5.978], [10.462, 2.067, 8.446], [5.106, 6.653, 11.016], [1.542, 9.06, 12.445], [7.574, 6.82, 9.534], [4.548, 1.565, 12.796], [0.369, 4.378, 10.31], [9.534, 1.064, 9.317], [0.113, 8.605, 11.916], [5.084, 9.859, 15.431], [1.106, 8.886, 5.99], [0.32, 4.088, 11.931], [4.436, 5.568, 5.591], [0.708, 10.421, 5.53], [0.671, 3.004, 9.564], [4.964, 9.688, 5.59], [10.241, 6.297, 6.385], [1.336, 2.779, 5.487], [8.098, 8.013, 13.346], [5.043, 4.994, 10.956], [7.721, 9.488, 13.772], [3.843, 2.364, 11.636], [9.237, 0.696, 10.892], [2.53, 6.548, 12.18], [9.468, 5.022, 9.878], [2.011, 4.146, 6.119], [9.639, 9.629, 11.166], [1.316, 8.785, 7.616], [4.153, 4.334, 8.071], [2.258, 2.485, 11.908], [5.995, 3.208, 6.062], [0.04, 7.7, 5.607], [4.352, 5.691, 7.212], [9.744, 7.916, 13.196], [0.871, 10.666, 17.398], [7.597, 3.036, 5.956], [9.241, 5.176, 5.718], [2.963, 10.241, 9.128], [0.728, 2.567, 12.474], [6.762, 6.584, 10.896], [9.753, 3.099, 7.428], [6.154, 8.875, 16.128], [5.626, 4.54, 5.197], [3.855, 8.33, 7.511], [4.02, 8.399, 5.882], [4.667, 7.1, 5.146], [5.421, 1.825, 5.458], [1.115, 1.322, 7.638], [5.321, 10.046, 10.301], [2.792, 3.655, 7.472], [5.012, 0.698, 7.808], [2.661, 8.774, 8.534], [3.067, 4.83, 5.077], [4.277, 4.001, 11.996], [8.626, 5.834, 8.773], [9.803, 9.323, 19.382], [5.946, 1.114, 20.006], [2.336, 2.761, 23.571], [9.286, 8.106, 16.477], [2.496, 5.92, 16.68], [6.149, 3.847, 19.644], [7.585, 9.159, 23.144], [2.334, 6.573, 22.049], [0.585, 9.16, 23.147], [0.585, 3.909, 23.146], [7.585, 7.686, 21.756], [5.421, 9.134, 19.407], [0.584, 10.411, 21.562], [3.906, 10.448, 16.421], [0.586, 2.438, 21.757], [5.836, 8.014, 23.57], [0.586, 5.16, 21.564], [9.89, 7.678, 18.42], [9.333, 10.453, 23.518], [1.177, 6.263, 14.796], [2.94, 9.27, 18.916], [3.989, 5.352, 18.049], [9.334, 2.761, 23.57], [8.539, 3.862, 18.596], [4.086, 9.159, 23.148], [7.584, 2.436, 21.756], [2.771, 8.038, 13.738], [5.834, 6.572, 22.048], [9.459, 4.784, 15.74], [0.994, 4.938, 17.674], [9.148, 1.36, 19.997], [9.561, 6.078, 19.723], [2.334, 8.012, 23.573], [3.661, 6.36, 14.742], [5.834, 1.323, 22.046], [9.335, 8.012, 23.572], [5.716, 6.486, 19.948], [7.1, 5.609, 17.322], [4.083, 5.159, 21.565], [0.458, 0.625, 19.318], [7.584, 10.41, 21.561], [7.441, 2.2, 19.106], [4.083, 10.409, 21.563], [2.329, 3.832, 20.065], [2.332, 10.454, 23.521], [2.334, 1.324, 22.047], [0.585, 7.687, 21.758], [9.335, 1.324, 22.045], [5.835, 2.763, 23.571], [5.834, 5.204, 23.523], [6.608, 2.42, 17.298], [2.452, 6.682, 19.972], [7.585, 3.908, 23.147], [4.085, 2.437, 21.758], [0.421, 2.528, 18.618], [4.084, 7.685, 21.76], [7.582, 5.16, 21.564], [2.332, 5.204, 23.524], [7.449, 5.576, 19.281], [9.335, 6.573, 22.048], [7.38, 9.45, 19.612], [1.199, 7.509, 17.442], [7.859, 6.834, 14.443], [2.222, 9.26, 16.978], [4.103, 10.853, 19.401], [9.334, 5.202, 23.52], [2.309, 1.05, 20.01], [4.035, 7.448, 19.162], [5.835, 10.454, 23.52], [0.566, 4.324, 19.495], [7.726, 3.837, 16.382], [4.085, 3.908, 23.148], [4.168, 3.945, 19.507], [8.904, 2.133, 15.961], [6.088, 4.176, 15.32], [6.092, 10.512, 12.33], [2.463, 4.644, 13.601], [0.489, 2.971, 16.344], [3.772, 7.583, 17.082], [7.668, 10.707, 18.17], [0.319, 7.349, 10.914], [4.684, 2.471, 16.109], [2.764, 3.98, 15.79], [5.94, 0.691, 15.025], [5.756, 6.609, 15.817], [9.793, 6.654, 15.233], [7.833, 7.68, 18.83], [1.794, 8.911, 15.104], [8.049, 10.493, 15.944], [0.918, 2.782, 14.042], [4.488, 9.103, 14.068], [4.076, 2.191, 18.362], [7.312, 7.632, 11.986]]}, "notes_on_the_results": {"known_limit": "Where our DFT code holds a lanthanide's 4f shell in the core, it uses pslibrary's PAW files with an added f projector. That projector was set by agreement with VASP, so a repeat in VASP isn't wholly independent. "}, "run_times": ["melt and quench of 2 cells with the learned potential PET-MAD, 64 runs (165 atoms): 2,199 to 6,314 s each on 4 vCPUs (AMD EPYC, Intel Xeon).", "r²SCAN relaxation in our DFT code, 126 runs (165 atoms): 157 to 1,215 s each on 16 vCPUs (AMD EPYC, Intel Xeon).", "HSE06 single point in our DFT code, 4 runs (165 atoms): 413 to 1,012 s each on 16 vCPUs (AMD EPYC, Intel Xeon)."]}